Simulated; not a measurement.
{"material": "amorphous Zr₄₅Hf₃₆Mg₁₉ oxide", "nominal_atomic_percent": {"Hf": 12.81, "Mg": 6.76, "O": 64.41, "Zr": 16.01}, "how_its_cells_were_made": "The learned potential PET-MAD-S 1.6 cooled 6 melts of about 100 atoms (starting temperature 4300 to 4500 K) at 95 to 290 K/ps, with its pressure corrected to DFT's, to 45% of their starting temperature, and then to 300 K in a few ps. VASP, in r²SCAN+rVV10 without spin, then relaxed each glass's atoms and volume at 0 K. Springs kept the hot anions from pairing. So fast a quench leaves more disorder than a real glass has, and the composition may really crystallise or unmix.", "cell": "Number 6 of 6. One cell's values scatter about the glass's.", "atoms_in_the_cell": {"Hf": 13, "Mg": 7, "O": 65, "Zr": 16}, "structure": {"method": "A learned potential's quench, last relaxed in r²SCAN+rVV10 by our DFT code.", "cubic_cell_side_angstrom": 10.752, "positions_angstrom": {"Hf": [[7.24, 6.94, 7.51], [10.52, 0.06, 3.25], [8.18, 7.53, 2.49], [9.71, 6.15, 5.23], [2.68, 1.98, 3.46], [5.32, 8.43, 0.12], [7.93, 0.44, 1.07], [5.67, 9.63, 6.95], [3.19, 3.09, 7.93], [2.6, 9.49, 8.58], [0.04, 1.21, 8.52], [8.15, 9.95, 8.88], [2.42, 8.88, 2.52]], "Mg": [[6.92, 4.79, 4.53], [9.45, 6.42, 10.38], [3.5, 4.85, 4.65], [7.98, 9.2, 5.03], [4.98, 7.4, 4.5], [6.02, 2.25, 10.2], [10.51, 8.54, 7.78]], "O": [[6.93, 7.03, 0.7], [6.82, 2.82, 5.78], [2.76, 5.95, 3.14], [3.69, 8.89, 4.31], [10.75, 4.17, 1.8], [0.12, 7.32, 6.31], [7.05, 0.26, 7.4], [5.01, 2.35, 8.42], [1.72, 7.59, 1.03], [9.83, 10.4, 7.84], [2.34, 3.31, 4.93], [0.33, 5.33, 9.81], [9.3, 1.54, 2.33], [8.05, 8.66, 6.96], [4.0, 10.38, 7.49], [4.34, 6.56, 10.72], [5.5, 7.58, 6.47], [9.12, 7.83, 4.25], [9.52, 10.72, 10.44], [8.5, 4.81, 0.36], [1.84, 2.06, 1.56], [6.16, 10.21, 5.12], [7.07, 3.33, 3.29], [9.11, 2.28, 7.68], [10.18, 4.61, 6.81], [2.6, 2.52, 9.84], [0.97, 10.15, 1.55], [1.45, 9.44, 6.98], [4.71, 1.55, 0.67], [3.73, 9.67, 10.37], [2.33, 5.11, 0.81], [0.35, 5.08, 4.3], [5.8, 5.87, 8.51], [1.38, 9.94, 4.14], [9.17, 8.29, 9.61], [9.28, 3.09, 4.5], [6.61, 8.3, 3.56], [7.14, 0.63, 9.9], [6.31, 8.73, 8.93], [6.35, 9.76, 1.21], [3.81, 3.58, 2.73], [0.97, 8.22, 9.45], [4.37, 8.14, 2.0], [1.29, 2.31, 7.29], [7.32, 3.58, 9.11], [4.18, 4.26, 6.54], [8.44, 5.57, 3.17], [8.42, 5.92, 8.79], [9.97, 7.17, 1.34], [1.51, 0.18, 9.54], [6.8, 0.76, 2.88], [3.38, 10.66, 2.23], [3.25, 7.57, 8.52], [1.0, 7.64, 3.58], [10.44, 2.72, 9.86], [2.85, 4.95, 8.65], [3.11, 6.67, 5.69], [9.08, 9.53, 2.0], [7.34, 2.42, 0.97], [5.27, 5.61, 3.77], [4.57, 1.35, 3.79], [5.52, 4.26, 0.83], [9.07, 0.05, 4.67], [0.71, 1.65, 4.07], [7.78, 5.84, 5.96]], "Zr": [[6.65, 5.3, 10.3], [7.87, 1.67, 4.44], [2.15, 6.53, 9.98], [1.2, 3.53, 0.23], [4.08, 6.09, 7.36], [10.55, 8.99, 0.35], [1.79, 8.29, 5.38], [5.53, 2.51, 2.28], [0.36, 3.26, 5.4], [9.44, 4.11, 8.64], [4.23, 5.64, 1.86], [5.3, 10.02, 3.19], [0.9, 5.99, 2.39], [2.91, 0.74, 0.36], [8.75, 3.68, 2.05], [6.93, 2.23, 7.61]]}}, "density": {"method": "The volume that VASP's r²SCAN+rVV10 gave after the learned potential's quench.", "known_error": "It was 4% from the measured density (root mean square) in 45 oxide glasses and dense films.", "g_per_cm3": 6.67}, "thermal_conductivity": {"method": "Calculated by the harmonic theory of Allen and Feldman, in r²SCAN+rVV10 without spin, by our plane-wave PAW DFT code. That relaxed the cell's atoms again at its volume, to 0.003 eV/Å, and found its force constants by perturbation theory, at 500 eV and Γ. They were interpolated to 4×4×4 wavevectors, with the long-ranged forces of the Born charges. A mode's diffusivity sums its couplings to the others by the heat flux, and we gave that sum's delta function a Gaussian's standard deviation of 1.1 meV, which is four spacings of the lower half of the modes. The modes have Bose–Einstein statistics, and the structure is frozen at every temperature. Anharmonicity, the long free paths of sound waves, any electrons' heat and a film's interfaces are left out.", "known_error": "It usually reads low, and it failed its check on films. For about 55 bulk oxide glasses at room temperature, it gave a median 0.8 of the measured value, and 0.65 to 1.1 for eight in ten. About a quarter of those were measured as diffusivities, which we multiplied by our own heat capacities. For 19 oxide and nitride films the median was 0.8 too, but that range was 0.5 to 1.6, and it predicted the changes between one laboratory's films no better than assuming none. In–Zn and In–Ga–Zn oxides read 0.45 to 0.75, and no oxide of Hf or Zr could be checked. Other temperatures are nearly unchecked, and the cold values can be much lower still, as Si₃N₄'s was at 100 K.", "at_300_k_w_per_m_k": 0.935, "along_x_y_and_z_at_300_k_w_per_m_k": [0.936, 0.948, 0.921], "by_temperature_w_per_m_k": {"100 K": 0.439, "150 K": 0.628, "200 K": 0.767, "250 K": 0.866, "300 K": 0.935, "400 K": 1.02, "500 K": 1.07, "600 K": 1.1}}, "dielectric_response": {"method": "Perturbation theory in r²SCAN+rVV10 by our DFT code, on a shifted 2×2×2 mesh, with the ions' part from the harmonic modes at Γ. One soft mode can dominate that part in a cell.", "known_error": "These weren't themselves checked against measurements. In 356 oxide cells both constants were a median 2% above those of a method in VASP, whose static constant erred by about 25% against measured oxides. That one was 1.6 to 1.8 times too high for five of nine films with much La or Zr, and only 0.4 to 0.6 of the four highest measured constants, those of Nb₂O₅, SrTa₂O₆, LaLuO₃ and a bismuth borate.", "electronic_dielectric_constant": 4.32, "static_dielectric_constant": 23.6, "mean_born_charges_e": {"Hf": 4.93, "Mg": 2.17, "O": -2.47, "Zr": 5.1}}, "notes_on_the_results": {"remarks": ["1 of the 6 melts showed Bragg peaks at first, and ended amorphous only when cooled again, faster."]}, "run_times": ["r²SCAN+rVV10 relaxation, perturbation theory with a field and Allen–Feldman sums in our DFT code (101 atoms): 616 s on 16 vCPUs (AMD EPYC)."]}